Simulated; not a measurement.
{"material": "Pa-3 PdAs₂(110) on I4/mcm Ta₅Si₃(110)", "family": "joints between two conductors", "design": {"substrate": "Ta5Si3", "film": "PdAs2", "fit": 1}, "method": "One abrupt interface between two stoichiometric slabs in vacuum, at 0 K, with the film strained to the substrate. Indices are on the axes of each space group's standard setting. Each crystal was relaxed beforehand in r²SCAN+rVV10 in VASP. The learned potential PET-MAD ranked its faces and endings, and with D3 chose the arrangement, and but for magnetic metals and some other magnets set the film's thinning and inner displacements and each slab's far face, which DFT holds as they are. r²SCAN+rVV10 in our DFT code (PAW, 480 eV, dipole correction) relaxed up to 6 Å on each side of the interface, and the same atoms of each slab alone, for up to three pairs of endings. The values are those of the pair with the highest work of separation less the cost of its two cuts, which is the potential's less what the bare slabs gain in DFT.", "check_against_measurements": {"summary": "The works were compared with published values for 30 pairs. The 6 pairs of solid elements, whose values rest on estimated surface energies, were 0.27 J/m² off (root mean square), but the 24 of a metal on a carbide, nitride or boride, mostly measured as liquid drops and then raised by 28% (the median by which the solid metals' calculated surface energies exceed their liquids' measured surface tensions), were 1.3 J/m² too high on average, and their differences hardly beat predicting none (1.15 against 1.26 J/m²). The work functions of 41 faces, nearly all of elements, were 0.31 eV off, and 0.11 eV too low on average. Works between other compounds, and the distance, are unchecked. About a fifth of the library was added after this comparison: most of its magnets, ordered alloys and semimetals, every crystal of over 24 atoms, and those with Pr, Nd or a noble gas.", "properties": {"work of separation": {"bar": "missed, with an error in a change of 1.18 J/m², against a bar of 0.45 and 1.44 for predicting no change", "least_change_taken_as_resolved": "1.45 J/m²"}, "contact potential": {"bar": "missed, with an error in a change of 0.41 eV, against a bar of 0.30 and 0.82 for predicting no change", "least_change_taken_as_resolved": "0.45 eV"}}}, "warnings": ["Nothing tests how far the two crystals would react in time, or whether this interface could be grown. Other faces, endings or oxygen contents can give very different values."], "caution": "Some of these results are doubtful; see the notes after them.", "substrate": {"formula": "Ta5Si3", "space_group": "I4/mcm", "lattice_lengths_A": [9.935, 9.935, 5.081], "face": "(110)", "cells_in_the_ending": 1, "outer_planes_before_relaxing": "Ta₂Si, Ta₂ at 1.1 Å, Ta₂Si₂ at 2.5 Å", "on_the_relaxed_bare_face": "each element's outermost atom lies at a depth of 0.0 Å for Si and 0.1 Å for Ta", "bare_work_function_eV": 4.12}, "film": {"formula": "PdAs2", "space_group": "Pa-3", "lattice_lengths_A": [6.01, 6.01, 6.01], "face": "(110)", "cells_in_the_ending": 1, "outer_planes_before_relaxing": "As, Pd₂As₂ at 1.0 Å, As₂ at 2.1 Å (the cut goes through a plane of As₂, and leaves it partly filled, with As)", "on_the_relaxed_bare_face": "each element's outermost atom lies at a depth of 0.0 Å for As and 1.2 Å for Pd", "note": "The lattice lengths are the unstrained crystal's, and the bare levels the strained film's.", "bare_work_function_eV": 4.85}, "fit": "3 cells of PdAs₂(110) on 4 of Ta₅Si₃(110), with [1-11] along [001], in 142.8 Å² and 236 atoms; the film is strained by −2.4% and −4.6% in the plane and +3.3% along its normal", "values": {"work_of_separation_J_per_m2": 3.18, "shortest_distance_across_A": 2.41, "contact_potential_eV": 0.73}, "standard_errors": {"work_of_separation_J_per_m2": 0.03, "contact_potential_eV": 0.06, "shortest_distance_across_A": 0.01}, "definitions": {"work_of_separation_J_per_m2": "The energy to part the interface into two relaxed slabs, with the film still strained.", "shortest_distance_across_A": "The shortest distance between an atom of the substrate and one of the film.", "contact_potential_eV": "The film's work function less the substrate's, on the bare faces that join.", "standard_errors": "Rough allowances for tied endings, a field in a slab, charge in r²SCAN's bands or a semimetal's gap on the k-mesh. They aren't statistical, and leave out the method's own error."}, "search": ["the learned potential PET-MAD, with D3's dispersion, relaxed 30 placings of 3 pairs of endings, and has a work of separation of 3.42 J/m² for this one", "Ta₅Si₃ ends, before relaxing and in one cell of its face, in Ta₂Si, Ta₂ at 1.1 Å, Ta₂Si₂ at 2.5 Å", "PdAs₂ ends, before relaxing and in one cell of its face, in As, Pd₂As₂ at 1.0 Å, As₂ at 2.1 Å (the cut goes through a plane of As₂, and leaves it partly filled, with As)"], "other_endings": ["in the same DFT with Ta₅Si₃ ending in Ta₂, Ta₂Si at 1.0 Å, Si₂ at 2.1 Å, which ranks 0.08 J/m² behind: contact potential +0.60 eV and work of separation 3.11 J/m², with a bare work function of 4.25 eV for Ta₅Si₃ and As–Si nearest across (its joined cell's furthest atom, of As, moved 2.06 Å; less sure, for a rearranged joined cell and the start of a reaction or of mixing)", "in the same DFT with Ta₅Si₃ ending in Si₂, Ta₂Si at 1.1 Å, Ta₂ at 2.1 Å, which ranks 1.19 J/m² behind: contact potential −0.10 eV and work of separation 1.99 J/m², with a bare work function of 4.95 eV for Ta₅Si₃ and Pd–Si nearest across (its joined cell's furthest atom, of As, moved 2.58 Å; less sure, for a rearranged joined cell)", "another pair of endings ties with the first, in this ranking or in the potential's alone, so its values could have come first"], "bonding": "shortest distance across 2.41 Å (Pd–Si, the film's atom first); contacts within 1.17 times their covalent radii and 0.7 Å of both atoms' shortest: Pd–Si 1.4 per nm² at 2.41–2.48 Å, As–Si 1.4 per nm² at 2.41–2.42 Å, As–Ta 16.8 per nm² at 2.52–3.26 Å, Pd–Ta 9.8 per nm² at 2.65–3.22 Å", "structure": {"cell_A": [[-10.161, 0.0, 0.0], [0.0, -14.05, 0.0], [0.0, 0.0, 40.32]], "symbols": "Si Si Ta Ta Si Ta Ta Ta Ta Si Si Ta Ta Si Ta Ta Si Si Ta Ta Si Ta Ta Ta Ta Si Si Ta Ta Si Ta Ta Si Si Ta Ta Si Ta Ta Ta Ta Si Si Ta Ta Si Ta Ta Si Si Ta Ta Si Ta Ta Ta Ta Si Si Ta Ta Si Ta Ta Si Si Ta Ta Si Ta Ta Ta Ta Si Si Ta Ta Si Ta Ta Si Si Ta Ta Si Ta Ta Ta Ta Si Si Ta Ta Si Ta Ta Si Si Ta Ta Si Ta Ta Ta Ta Si Si Ta Ta Si Ta Ta Si Si Ta Ta Si Ta Ta Ta Ta Si Si Ta Ta Si Ta Ta As Pd Pd As As As As Pd Pd As As As As Pd Pd As As As As Pd Pd As As As As Pd Pd As As As As Pd Pd As As As As Pd Pd As As As As Pd Pd As As As As Pd Pd As As As As Pd Pd As As As As Pd Pd As As As As Pd Pd As As As As Pd Pd As As As As Pd Pd As As As As Pd Pd As As As As Pd Pd As As As As Pd Pd As As As As Pd Pd As As As", "substrate_atoms": 128, "positions_from_the_learned_potential_A": [[-6.35, -7.03, 6.6], [-3.81, -7.02, 6.6], [-2.53, -2.06, 7.64], [-2.53, -4.96, 7.64], [-5.08, -3.51, 7.66], [-5.08, -6.0, 8.69], [-5.07, -1.03, 8.69], [-1.27, -3.51, 10.09], [-3.82, -3.51, 10.09], [-2.54, -1.19, 10.1], [-2.54, -5.83, 10.1], [-5.08, -1.01, 11.53], [-5.08, -6.01, 11.53], [-5.08, -3.51, 12.41], [-2.54, -4.95, 12.59], [-2.54, -2.07, 12.59], [-3.81, -7.03, 13.6], [-6.35, -7.03, 13.6], [-5.07, -2.09, 14.6], [-5.07, -4.95, 14.63], [-2.53, -3.52, 14.81], [-2.53, -6.02, 15.69], [-2.54, -1.02, 15.68], [-3.8, -3.53, 17.14], [-1.26, -3.51, 17.15], [-5.06, -1.22, 17.07], [-5.08, -5.81, 17.16], [-2.52, -0.91, 18.54], [-2.53, -6.04, 18.56], [-2.56, -3.29, 19.46], [-5.03, -4.95, 19.64], [-5.07, -2.06, 19.54], [-3.81, -0.0, 6.6], [-1.27, -14.05, 6.6], [-10.15, -9.09, 7.64], [-10.15, -11.98, 7.64], [-2.54, -10.54, 7.66], [-2.54, -13.02, 8.69], [-2.53, -8.06, 8.69], [-8.89, -10.54, 10.09], [-1.27, -10.54, 10.09], [-0.0, -8.22, 10.1], [-0.0, -12.86, 10.1], [-2.54, -8.04, 11.53], [-2.54, -13.03, 11.53], [-2.54, -10.54, 12.41], [-0.0, -11.98, 12.59], [-10.16, -9.1, 12.59], [-1.27, 0.0, 13.6], [-3.81, 0.0, 13.6], [-2.54, -9.09, 14.63], [-2.54, -11.96, 14.58], [-0.03, -10.52, 14.79], [-0.01, -13.02, 15.66], [-0.0, -8.03, 15.73], [-1.28, -10.52, 17.12], [-8.9, -10.55, 17.08], [-2.54, -8.22, 17.15], [-2.55, -12.83, 17.02], [-0.03, -8.01, 18.66], [-0.14, -13.07, 18.59], [-10.13, -10.57, 19.41], [-2.65, -11.95, 19.42], [-2.63, -9.14, 19.6], [-1.27, -7.03, 6.6], [-8.89, -7.02, 6.6], [-7.61, -2.06, 7.64], [-7.61, -4.96, 7.64], [-10.16, -3.51, 7.66], [-10.16, -6.0, 8.69], [-10.16, -1.03, 8.69], [-6.35, -3.51, 10.09], [-8.9, -3.51, 10.09], [-7.62, -1.19, 10.1], [-7.62, -5.83, 10.1], [-10.16, -1.01, 11.53], [-0.0, -6.01, 11.53], [-0.0, -3.51, 12.41], [-7.62, -4.95, 12.59], [-7.62, -2.07, 12.59], [-8.89, -7.03, 13.6], [-1.27, -7.03, 13.6], [-10.16, -2.08, 14.61], [-10.15, -4.96, 14.64], [-7.59, -3.53, 14.8], [-7.61, -6.02, 15.72], [-7.61, -1.04, 15.65], [-8.88, -3.52, 17.1], [-6.35, -3.53, 17.16], [-10.14, -1.17, 17.07], [-10.16, -5.84, 17.17], [-7.56, -1.0, 18.52], [-7.58, -6.02, 18.6], [-7.68, -3.45, 19.48], [-10.1, -4.9, 19.58], [-10.14, -2.04, 19.47], [-8.89, -0.0, 6.6], [-6.35, -14.05, 6.6], [-5.07, -9.09, 7.64], [-5.07, -11.98, 7.64], [-7.62, -10.54, 7.66], [-7.62, -13.02, 8.69], [-7.62, -8.06, 8.69], [-3.81, -10.54, 10.09], [-6.36, -10.54, 10.09], [-5.08, -8.22, 10.1], [-5.08, -12.86, 10.1], [-7.62, -8.04, 11.53], [-7.62, -13.03, 11.53], [-7.62, -10.54, 12.41], [-5.08, -11.98, 12.59], [-5.08, -9.1, 12.59], [-6.35, 0.0, 13.6], [-8.89, 0.0, 13.6], [-7.63, -9.09, 14.62], [-7.63, -11.97, 14.59], [-5.09, -10.52, 14.77], [-5.08, -13.03, 15.64], [-5.09, -8.02, 15.68], [-6.36, -10.54, 17.06], [-3.82, -10.51, 17.07], [-7.65, -8.22, 17.15], [-7.61, -12.89, 17.02], [-5.11, -8.02, 18.5], [-5.04, -13.11, 18.47], [-5.09, -10.72, 19.33], [-7.63, -12.01, 19.39], [-7.62, -9.23, 19.54], [-5.96, -5.04, 33.72], [-0.41, -6.01, 32.54], [-4.21, -3.66, 32.57], [-0.91, -8.42, 32.52], [-10.12, -3.67, 32.85], [-2.68, -1.9, 31.81], [-2.67, -5.39, 31.74], [-7.31, -4.91, 30.34], [-0.53, -2.55, 30.61], [-9.41, -6.12, 30.44], [-5.2, -3.67, 30.36], [-1.88, -4.38, 29.6], [-1.9, -7.85, 29.29], [-3.9, -3.75, 28.26], [-0.56, -6.06, 28.28], [-4.39, -6.17, 28.31], [-3.39, -1.36, 28.25], [-9.38, -4.27, 27.25], [-9.38, -7.78, 27.09], [-0.58, -2.57, 26.08], [-7.32, -4.9, 26.06], [-2.72, -3.79, 26.06], [-1.79, -6.0, 26.12], [-8.59, -6.72, 25.09], [-5.3, -5.55, 24.84], [-0.5, -6.12, 23.97], [-4.04, -3.66, 23.91], [-0.99, -8.51, 23.82], [-0.12, -3.72, 23.95], [-2.83, -1.84, 22.75], [-2.79, -5.68, 23.2], [-7.42, -4.85, 21.49], [-0.94, -2.97, 21.72], [-9.52, -6.15, 21.72], [-5.35, -3.41, 21.72], [-2.23, -5.16, 20.92], [-9.35, -9.72, 33.72], [-3.8, -10.7, 32.54], [-7.6, -8.34, 32.57], [-4.3, -13.1, 32.52], [-3.35, -8.35, 32.85], [-6.06, -6.58, 31.81], [-6.06, -10.07, 31.74], [-0.53, -9.59, 30.34], [-3.91, -7.23, 30.61], [-2.64, -10.8, 30.44], [-8.59, -8.35, 30.36], [-5.26, -9.07, 29.6], [-5.29, -12.53, 29.29], [-7.28, -8.43, 28.26], [-3.95, -10.74, 28.28], [-7.78, -10.85, 28.31], [-6.77, -6.04, 28.25], [-2.61, -8.95, 27.25], [-2.61, -12.46, 27.09], [-3.92, -7.24, 26.06], [-0.52, -9.6, 26.06], [-6.02, -8.52, 26.09], [-5.13, -10.73, 26.04], [-1.78, -11.45, 25.05], [-8.59, -10.21, 24.91], [-3.84, -10.8, 23.87], [-7.25, -8.39, 23.91], [-4.34, -13.23, 23.72], [-3.4, -8.28, 23.79], [-6.01, -6.52, 22.68], [-5.96, -10.19, 22.84], [-0.35, -9.51, 21.58], [-3.89, -7.09, 21.34], [-2.53, -10.67, 21.74], [-8.43, -8.22, 21.72], [-5.31, -8.94, 20.87], [-2.58, -0.35, 33.72], [-7.19, -1.33, 32.54], [-0.82, -13.02, 32.57], [-7.68, -3.73, 32.52], [-6.73, -13.04, 32.85], [-9.45, -11.27, 31.81], [-9.45, -0.7, 31.74], [-3.92, -0.22, 30.34], [-7.3, -11.92, 30.61], [-6.02, -1.43, 30.44], [-1.81, -13.04, 30.36], [-8.65, -13.75, 29.6], [-8.67, -3.17, 29.29], [-0.51, -13.12, 28.26], [-7.34, -1.38, 28.28], [-1.0, -1.48, 28.31], [-10.16, -10.73, 28.25], [-6.0, -13.64, 27.25], [-5.99, -3.1, 27.09], [-7.29, -11.96, 26.08], [-3.91, -0.21, 26.06], [-9.45, -13.2, 26.02], [-8.59, -1.37, 26.09], [-5.31, -1.96, 25.07], [-1.9, -0.86, 24.8], [-7.39, -1.49, 23.87], [-0.51, -13.18, 23.78], [-7.88, -3.84, 23.78], [-6.76, -13.2, 23.98], [-9.37, -11.27, 22.87], [-9.5, -1.14, 22.58], [-3.71, -0.08, 21.19], [-7.28, -11.98, 21.96], [-6.14, -13.96, 20.67], [-1.53, -13.08, 21.38], [-8.91, -14.01, 20.53]], "relaxed_positions_A": [[-6.35, -7.03, 6.6], [-3.81, -7.02, 6.6], [-2.53, -2.06, 7.64], [-2.53, -4.96, 7.64], [-5.08, -3.51, 7.66], [-5.08, -6.0, 8.69], [-5.07, -1.03, 8.69], [-1.27, -3.51, 10.09], [-3.82, -3.51, 10.09], [-2.54, -1.19, 10.1], [-2.54, -5.83, 10.1], [-5.08, -1.01, 11.53], [-5.08, -6.01, 11.53], [-5.08, -3.51, 12.41], [-2.54, -4.95, 12.59], [-2.54, -2.07, 12.59], [-3.81, -7.03, 13.6], [-6.35, -7.03, 13.6], [-5.08, -2.07, 14.63], [-5.08, -4.95, 14.63], [-2.53, -3.51, 14.8], [-2.55, -6.0, 15.7], [-2.54, -1.0, 15.68], [-3.81, -3.51, 17.11], [-1.26, -3.49, 17.14], [-5.08, -1.2, 17.11], [-5.1, -5.8, 17.16], [-2.57, -0.93, 18.56], [-2.51, -6.03, 18.57], [-2.59, -3.33, 19.42], [-5.11, -4.89, 19.62], [-5.08, -2.06, 19.6], [-3.81, -0.0, 6.6], [-1.27, -14.05, 6.6], [-10.15, -9.09, 7.64], [-10.15, -11.98, 7.64], [-2.54, -10.54, 7.66], [-2.54, -13.02, 8.69], [-2.53, -8.06, 8.69], [-8.89, -10.54, 10.09], [-1.27, -10.54, 10.09], [-0.0, -8.22, 10.1], [-0.0, -12.86, 10.1], [-2.54, -8.04, 11.53], [-2.54, -13.03, 11.53], [-2.54, -10.54, 12.41], [0.0, -11.98, 12.59], [-10.16, -9.1, 12.59], [-1.27, 0.0, 13.6], [-3.81, 0.0, 13.6], [-2.52, -9.08, 14.63], [-2.53, -11.97, 14.61], [-0.01, -10.52, 14.78], [0.01, -13.01, 15.66], [0.01, -8.02, 15.74], [-1.24, -10.49, 17.12], [-8.86, -10.52, 17.08], [-2.5, -8.2, 17.16], [-2.48, -12.82, 17.1], [0.01, -7.96, 18.72], [0.03, -13.01, 18.51], [-10.1, -10.54, 19.43], [-2.52, -11.95, 19.56], [-2.58, -9.07, 19.62], [-1.27, -7.03, 6.6], [-8.89, -7.02, 6.6], [-7.61, -2.06, 7.64], [-7.61, -4.96, 7.64], [-10.16, -3.51, 7.66], [-10.16, -6.0, 8.69], [-10.16, -1.03, 8.69], [-6.35, -3.51, 10.09], [-8.9, -3.51, 10.09], [-7.62, -1.19, 10.1], [-7.62, -5.83, 10.1], [-10.16, -1.01, 11.53], [-0.0, -6.01, 11.53], [0.0, -3.51, 12.41], [-7.62, -4.95, 12.59], [-7.62, -2.07, 12.59], [-8.89, -7.03, 13.6], [-1.27, -7.03, 13.6], [-10.16, -2.07, 14.63], [-10.15, -4.96, 14.64], [-7.6, -3.52, 14.8], [-7.62, -6.0, 15.72], [-7.62, -1.02, 15.67], [-8.89, -3.5, 17.12], [-6.35, -3.51, 17.15], [-10.15, -1.17, 17.11], [-10.16, -5.82, 17.18], [-7.55, -0.98, 18.57], [-7.6, -6.03, 18.61], [-7.67, -3.47, 19.51], [-10.07, -4.91, 19.61], [-10.12, -2.0, 19.58], [-8.89, -0.0, 6.6], [-6.35, -14.05, 6.6], [-5.07, -9.09, 7.64], [-5.07, -11.98, 7.64], [-7.62, -10.54, 7.66], [-7.62, -13.02, 8.69], [-7.62, -8.06, 8.69], [-3.81, -10.54, 10.09], [-6.36, -10.54, 10.09], [-5.08, -8.22, 10.1], [-5.08, -12.86, 10.1], [-7.62, -8.04, 11.53], [-7.62, -13.03, 11.53], [-7.62, -10.54, 12.41], [-5.08, -11.98, 12.59], [-5.08, -9.1, 12.59], [-6.35, 0.0, 13.6], [-8.89, 0.0, 13.6], [-7.63, -9.08, 14.61], [-7.61, -11.98, 14.6], [-5.03, -10.53, 14.76], [-5.07, -13.03, 15.66], [-5.08, -8.03, 15.68], [-6.33, -10.53, 17.03], [-3.78, -10.51, 17.07], [-7.61, -8.21, 17.13], [-7.61, -12.87, 17.06], [-5.06, -7.99, 18.51], [-4.94, -13.08, 18.54], [-5.07, -10.65, 19.31], [-7.52, -11.94, 19.43], [-7.54, -9.17, 19.53], [-6.03, -5.16, 33.81], [-0.49, -6.14, 32.62], [-4.28, -3.78, 32.66], [-0.98, -8.54, 32.61], [-10.19, -3.79, 32.94], [-2.75, -2.02, 31.89], [-2.74, -5.51, 31.83], [-7.38, -5.03, 30.43], [-0.6, -2.67, 30.69], [-9.48, -6.24, 30.52], [-5.27, -3.79, 30.44], [-1.95, -4.51, 29.69], [-1.97, -7.97, 29.38], [-3.97, -3.87, 28.35], [-0.63, -6.18, 28.37], [-4.46, -6.29, 28.39], [-3.46, -1.48, 28.33], [-9.46, -4.39, 27.34], [-9.45, -7.9, 27.18], [-0.64, -2.7, 26.19], [-7.39, -5.03, 26.14], [-2.78, -3.94, 26.16], [-1.84, -6.14, 26.19], [-8.65, -6.85, 25.16], [-5.38, -5.7, 24.92], [-0.56, -6.25, 24.02], [-4.09, -3.83, 24.0], [-1.08, -8.64, 23.9], [-0.15, -3.85, 24.06], [-2.84, -2.02, 22.87], [-2.86, -5.91, 23.22], [-7.45, -4.92, 21.51], [-0.89, -3.1, 21.85], [-9.54, -6.26, 21.74], [-5.42, -3.43, 21.79], [-2.14, -5.12, 20.98], [-9.42, -9.84, 33.81], [-3.87, -10.82, 32.62], [-7.67, -8.46, 32.66], [-4.37, -13.22, 32.61], [-3.42, -8.48, 32.94], [-6.14, -6.71, 31.89], [-6.13, -10.19, 31.83], [-0.6, -9.71, 30.43], [-3.98, -7.36, 30.69], [-2.71, -10.92, 30.52], [-8.66, -8.48, 30.44], [-5.34, -9.19, 29.69], [-5.36, -12.66, 29.38], [-7.35, -8.56, 28.35], [-4.02, -10.87, 28.37], [-7.85, -10.97, 28.39], [-6.85, -6.17, 28.33], [-2.68, -9.08, 27.34], [-2.68, -12.59, 27.18], [-3.99, -7.36, 26.2], [-0.6, -9.72, 26.15], [-6.11, -8.63, 26.17], [-5.2, -10.82, 26.12], [-1.87, -11.57, 25.12], [-8.69, -10.35, 24.98], [-3.97, -10.88, 23.94], [-7.36, -8.54, 23.97], [-4.38, -13.33, 23.82], [-3.49, -8.35, 24.0], [-6.1, -6.68, 22.75], [-6.11, -10.34, 22.79], [-0.5, -9.71, 21.62], [-3.92, -6.89, 21.09], [-2.79, -10.69, 21.73], [-8.55, -8.42, 21.75], [-5.27, -8.88, 20.95], [-2.65, -0.48, 33.81], [-7.26, -1.45, 32.62], [-0.9, -13.15, 32.66], [-7.75, -3.86, 32.61], [-6.8, -13.16, 32.94], [-9.52, -11.39, 31.89], [-9.52, -0.83, 31.83], [-3.99, -0.35, 30.43], [-7.37, -12.04, 30.69], [-6.1, -1.56, 30.52], [-1.89, -13.16, 30.44], [-8.72, -13.87, 29.69], [-8.74, -3.29, 29.38], [-0.58, -13.24, 28.35], [-7.41, -1.5, 28.37], [-1.07, -1.61, 28.39], [-10.23, -10.85, 28.33], [-6.07, -13.76, 27.34], [-6.06, -3.22, 27.18], [-7.36, -12.06, 26.19], [-3.98, -0.33, 26.15], [-9.51, -13.29, 26.17], [-8.66, -1.47, 26.17], [-5.34, -2.1, 25.16], [-1.97, -1.03, 24.92], [-7.43, -1.59, 24.0], [-0.58, -13.34, 23.97], [-7.93, -3.95, 23.85], [-6.78, -13.3, 24.13], [-9.54, -11.47, 23.0], [-9.56, -1.19, 22.68], [-3.75, -0.17, 21.3], [-7.47, -12.23, 22.06], [-6.11, -13.93, 20.69], [-1.36, -13.96, 20.68], [-8.82, -13.92, 20.61]], "largest_force_eV_per_A": 0.06}, "notes_on_the_results": {"warnings": ["The joined cell has rearranged, moving an atom of As in PdAs₂ by 2.0 Å, and another search could end elsewhere."]}, "run_times": ["structure search with the learned potential PET-MAD and D3 (236 atoms): 687 s on 16 vCPUs (AMD EPYC).", "r²SCAN+rVV10 relaxation of a slab in our DFT code, 7 runs (108 to 236 atoms): 81 to 1,863 s each on 16 vCPUs (AMD EPYC, Intel Xeon).", "r²SCAN+rVV10 single point of a slab in our DFT code, 3 runs (236 atoms): 267 to 294 s each on 60 vCPUs (AMD EPYC, Intel Xeon).", "r²SCAN+rVV10 single point of a slab in our DFT code, 4 runs (108 to 128 atoms): 88 to 168 s each on 16 vCPUs (AMD EPYC, Intel Xeon)."]}